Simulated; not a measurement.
{"step": "SiH3SiHSiH2* → SiH3SiH* + SiH2*", "face": "CoSi₂(110)", "about": "Part of a network of reactions for the thermal atomic layer deposition of CoSi2 on itself. The slab was cut from the crystal at rev-vdW-DF2's lattice (a = 5.349 Å), and is 7.6 Å thick, with its lowest 60% of atoms held and Co and Si outermost. In rev-vdW-DF2 its surface energy is 16% above that of the lowest face that was tried, (111), at chemical potentials midway between those of the film's equilibria with its two neighbouring solids. In rev-vdW-DF2's tests of this slab with Cl, CO and an adatom, a finer k-mesh than the energies' moved an energy of adsorption by up to 0.03 eV (1.8%), a wider cell (where the site was the same) by 0.02 eV (1.3%), and more held layers by 0.03 eV (1.8%), where the percentages are of those energies' mean size.", "method": "Plane-wave PAW DFT in our DFT code. rev-vdW-DF2 made the structures and vibrations, from starts that learned potentials proposed, and r²SCAN+rVV10, optB88-vdW and RPBE are single points on those structures. optB88-vdW is close kin to rev-vdW-DF2, so their agreement shows little, and RPBE has no dispersion, so it binds large fragments too weakly. A star marks what is adsorbed. Each fragment is alone in its cell on a clean face, where a film that grows is crowded and rough. Energies are electronic, with no zero-point energy unless they say so. The slab is Co30Si60, with its lowest 54 atoms held, in a cell of 1.21 nm² by 25 Å, with a dipole correction. Its k-mesh is 2×2 shifted for structures and 3×3 shifted for energies, which are extrapolated from a Gaussian smearing of 0.2 eV. Each energy had a search for lower electronic states. rev-vdW-DF2's also tested for a magnet, and the other methods have spin only where it found one. Wavenumbers are with the slab held still, so by the reduced mass the stretch of a bond to one of its atoms is too low, by up to about half where that atom is much the lighter. Reactants and products are each at their lowest found, and apart, from runs that aren't among those timed here. Atoms count as bonded within 1.22 times the sum of their covalent radii plus 0.1 Å, and hollows of different stacking aren't told apart.", "search": "The learned potential PET-MAD began 18 scans and 40 guesses with the bonds half made, and refined the lowest, which it also tried at 24 other places. Another learned potential climbed from 32 copies of the lowest tops. DFT tried 2 of the lowest paths, and a lower one may exist. Moves between sites and conformers are taken to be faster than the step. One calculator jumped between all these structures, which is the likely cause of any warning on its trajectory's energy.", "known_errors": ["Against 15 barriers of small molecules on Ru, Rh, Ir and NiAl, derived from measurements (three are those of functionals that match molecular beams, one of them RPBE), the mean absolute error was 0.41 eV (46% of the mean size) in rev-vdW-DF2, 0.50 (55%) in r²SCAN+rVV10, 0.35 (39%) in optB88-vdW and 0.16 (18%) in RPBE. On average rev-vdW-DF2 put the 7 from the gas 0.56 eV (77%) too low, the 5 splittings on the surface 0.29 eV (31%) too low and the 3 recombinations 0.28 eV (22%) too high. In rev-vdW-DF2, 29 differences between them of over 0.2 eV (0.87 on average) were 58% off, and 86% had the right sign. So rev-vdW-DF2 missed our pass mark (0.2 eV and 25%, with differences under 50% off and 85% right in sign). RPBE met it. Trends between faces are barely tested. No measured case had a halogen, a precursor or a large ligand, or was on Mo or a silicide.", "A random 162 steps were searched again on PET-MAD alone, about three times as hard and from another seed. In rev-vdW-DF2 its top was over 0.1 eV lower (about 14% of a typical barrier) in 24, and that much higher in 11. Only 10 of the lower ones were converged saddles that lead to the products, and those were at most 0.5 eV lower.", "As a test of the program alone, VASP made r²SCAN+rVV10 single points on the same structures for 1099 steps of smaller fragments without spin. Its barriers differed from our DFT code's by a mean 0.004 eV (0.6% of their mean size), and by at most 0.03."], "outcome": "The top is a saddle that was converged on DFT's forces, with a negative curvature along its mode. DFT relaxations from its two sides gave the structures before and after it. Those could stop at 0.05 eV/Å, so either may be a shelf and no true minimum.", "top_above_the_reactants_eV": {"rev-vdW-DF2": 0.24, "r²SCAN+rVV10": 0.24, "optB88-vdW": 0.21, "RPBE": 0.28, "range": "0.07 eV, 29% of their mean size (0.03 eV without RPBE)"}, "reaction_energy_eV": {"rev-vdW-DF2": -0.67, "r²SCAN+rVV10": -0.91, "optB88-vdW": -0.5, "RPBE": -0.56, "range": "0.41 eV, 62% of their mean size (0.41 eV without RPBE)", "signs": "agree"}, "rates": {"about": "By transition-state theory, at kT/h over the highest in free energy of the top and the two sides, with no tunnelling, diffusion or count of equivalent paths. Where two fragments meet, a constant is per site, and is to be multiplied by both coverages. The adsorbate's atoms vibrate harmonically on a rigid slab, with imaginary modes and those under 50 cm⁻¹ raised to that, which understates the entropy of what is loosely bound.", "°C": [200, 300, 400], "forward": {"rev-vdW-DF2_zero_point_change_to_the_top_eV": 0.0, "rev-vdW-DF2_prefactor_over_the_top_at_300_°C_per_s": "8.1e+12", "log10_rate_constant_per_s": {"rev-vdW-DF2": [10.4, 10.9, 11.2], "r²SCAN+rVV10": [10.3, 10.8, 11.2], "optB88-vdW": [10.7, 11.1, 11.4], "RPBE": [9.9, 10.4, 10.9], "range": [0.8, 0.7, 0.5], "range_without_RPBE": [0.4, 0.3, 0.2]}}, "backward": {"rev-vdW-DF2_zero_point_change_to_the_top_eV": 0.04, "rev-vdW-DF2_prefactor_over_the_top_at_300_°C_per_s": "6.9e+13", "log10_rate_constant_per_s": {"rev-vdW-DF2": [3.7, 5.5, 6.8], "r²SCAN+rVV10": [1.1, 3.4, 5.0], "optB88-vdW": [5.9, 7.3, 8.3], "RPBE": [4.4, 6.1, 7.3], "range": [4.8, 3.9, 3.3], "range_without_RPBE": [4.8, 3.9, 3.3]}}}, "in_rev-vdW-DF2": {"apart": {"SiH3SiHSiH2*": "Si to 1 Co and 1 Si (×2); H to 1 Co", "SiH2*": "Si to 1 Co and 2 Si; H to 1 Co", "SiH3SiH*": "Si to 1 Co and 2 Si (×2); H to 1 Co"}, "along_the_path": {"before": {"eV_against_the_top_on_the_structures_mesh": -0.03, "parting_Si1–Si4_Å": 2.68, "bonded": "Si to 1 Co and 1 Si (×2)"}, "top": {"eV_against_the_top_on_the_structures_mesh": 0.0, "parting_Si1–Si4_Å": 3.27, "bonded": "Si to 1 Co and 2 Si (×2)"}, "after": {"eV_against_the_top_on_the_structures_mesh": -0.05, "parting_Si1–Si4_Å": 3.89, "bonded": "Si to 1 Co and 2 Si (×2)"}}, "at_the_top": {"bonds_to_the_slab_Å": {"Si1–Co(s)": [2.25], "Si1–Si(s)": [2.46, 2.78], "Si4–Co(s)": [2.26], "Si4–Si(s)": [2.41, 2.87]}, "own_bonds_Å": {"Si1–H2": 1.49, "Si1–H3": 1.5, "Si4–H5": 1.5, "Si4–Si6": 2.35, "Si6–H7": 1.5, "Si6–H8": 1.5, "Si6–H9": 1.49}, "bader_charge_e": 0.27, "bader_charges_e": {"Si1": 1.4, "H2": -0.65, "H3": -0.62, "Si4": 0.66, "H5": -0.64, "Si6": 2.04, "H7": -0.64, "H8": -0.64, "H9": -0.64}, "work_function_eV": {"clean": 5.09, "with_it": 4.79}, "d_band_centre_of_the_bonded_atoms_when_clean_eV": -1.17, "largest_move_of_a_slab_atom_Å": 0.14, "wavenumbers_cm-1": "44 47 67 116 143 160 169 288 314 395 432 440 469 480 495 526 657 834 888 902 908 2097 2109 2135 2136 2150 2162", "structure_Å": "Si1 0.00 0.00 1.80; H2 -1.43 -0.28 2.12; H3 0.73 0.17 3.10; Si4 1.13 -3.07 1.82; H5 -0.08 -3.87 2.21; Si6 2.45 -2.44 3.66; H7 1.64 -2.27 4.91; H8 3.47 -3.51 3.87; H9 3.15 -1.16 3.32; Co(s) 1.15 0.66 -0.01; Si(s) -0.70 2.03 0.03; Si(s) 0.60 -1.57 0.01; Co(s) 2.45 -2.96 -0.01; Si(s) 1.87 -5.16 0.00"}}, "doubts": ["Some of these results are doubtful; see the notes after them."], "notes_on_the_results": {"doubts": ["On a rigid slab the saddle has no imaginary mode, so its lowest one is left out of the rates."]}, "run_times": ["a search for a fragment's poses with the learned potential PET-MAD (99 atoms): 1,563 s on 16 vCPUs (Intel Xeon).", "a search for a step's saddles with the learned potential PET-MAD (99 atoms): 3,066 s on 16 vCPUs (Intel Xeon).", "rev-vdW-DF2 search for a saddle and its ends in our DFT code, with the learned potential PET-MAD choosing the steps, 2 runs (99 atoms): 638 to 919 s each on 16 vCPUs (Intel Xeon).", "rev-vdW-DF2 relaxation of a slab in our DFT code (90 atoms): 25 s on 16 vCPUs (AMD EPYC).", "rev-vdW-DF2 single point on a slab in our DFT code, with a search for lower electronic states, 3 runs (90 to 99 atoms): 59 to 470 s each on 16 vCPUs (AMD EPYC, Intel Xeon).", "r²SCAN+rVV10 single point on a slab in our DFT code, with a search for lower electronic states, 2 runs (90 to 99 atoms): 126 to 132 s each on 16 vCPUs (AMD EPYC).", "optB88-vdW single point on a slab in our DFT code, with a search for lower electronic states, 2 runs (90 to 99 atoms): 44 to 154 s each on 16 vCPUs (AMD EPYC, Intel Xeon).", "RPBE single point on a slab in our DFT code, with a search for lower electronic states, 2 runs (90 to 99 atoms): 38 to 102 s each on 16 vCPUs (AMD EPYC, Intel Xeon).", "searches for saddles and their ends with a learned potential, and not DFT (99 atoms): 14 s on one shared H100.", "rev-vdW-DF2 force constants of an adsorbate by finite differences in our DFT code, 2 runs (99 atoms): 471 to 604 s each on 16 vCPUs (AMD EPYC, Intel Xeon)."]}